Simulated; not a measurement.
{"formula": "TaVRu2", "space_group": "P4/mmm", "property": "relaxed structure and formation energy", "method": {"name": "r²SCAN", "program": "dft", "known_error": "On alloys and other crystals with few anions or none in our tests, it missed measured formation enthalpies by 0.05 eV per atom and volumes by 1.5% on average. Its competing phases and elements may have used any of our builds. Put on one zero, their energies agreed within 0.13 meV per atom in nine of ten, but about one magnetic run in fifty ended in another state."}, "notes": ["A learned potential took the relaxation's first steps, and DFT finished it. No distortion of lower symmetry was looked for, except any that an order of spins or orbitals brings, so the crystal may be unstable against one.", "The values with spin–orbit coupling rest on a further run, with no atom moved. All the others leave it out.", "The hull is built from a list of measured and predicted phases of these elements, in the same method. Most of those were relaxed by a learned potential and then loosely by DFT, which in a few left the potential's cell as it was.", "In our tests the cohesive energies of 22 transition metals missed by 0.4 eV per atom on average, and a compound carries its elements' errors in proportion.", "The states at the Fermi level are averaged over about 0.1 eV.", "The formation energy is relative to bcc Ta, bcc V and hcp Ru."], "structure": {"cell": {"a": 2.941, "c": 6.721}, "sites": [["Ta", "1a", 0, 0, 0], ["V", "1b", 0, 0, 0.5], ["Ru", "2h", 0.5, 0.5, 0.2821]], "relaxed_in": "r²SCAN", "before_relaxation": {"source": "a calculated one from the Alexandria database", "space_group": "P4/mmm", "cell": {"a": 2.968, "c": 6.741}, "sites": [["Ta", "1a", 0, 0, 0], ["V", "1b", 0, 0, 0.5], ["Ru", "2h", 0.5, 0.5, 0.2798]]}}, "values": {"formation_energy_eV_per_atom": -0.332, "energy_above_hull_meV_per_atom": 62, "cohesive_energy_eV_per_atom": 6.64, "band_gap_eV": 0.0, "states_at_fermi_level_per_eV_per_atom": 0.86, "unenhanced_sommerfeld_coefficient_mJ_per_K2_per_mol_of_atoms": 2.04, "density_g_per_cm3": 12.39, "volume_Å3_per_atom": 14.54, "magnetic_order": "none", "formation_energy_with_spin_orbit_eV_per_atom": -0.335, "band_gap_with_spin_orbit_eV": 0.0, "states_at_fermi_level_with_spin_orbit_per_eV_per_atom": 0.87, "dimensions_of_bonding": 3, "is_polar": false, "nearest_neighbours_Å": {"V–Ru": 2.54, "Ta–Ru": 2.81}, "neighbours": {"Ta": "8 Ru at 2.81 Å, 4 Ta at 2.94 Å and 2 V at 3.36 Å", "V": "8 Ru at 2.54 Å, 4 V at 2.94 Å and 2 Ta at 3.36 Å", "Ru": "4 V at 2.54 Å, 4 Ta at 2.81 Å and 5 Ru (1 at 2.93 and 4 at 2.94 Å)"}, "lowest_mixture_of_other_formulas": [{"formula": "Ta2VRu5", "space_group": "Pbam", "share_of_atoms": 0.4, "formation_energy_eV_per_atom": -0.384, "structure_is_by_analogy": true}, {"formula": "TaRu", "space_group": "P2/m", "share_of_atoms": 0.3, "formation_energy_eV_per_atom": -0.429, "structure_is_from": "our own calculations"}, {"formula": "V2Ru", "space_group": "I4/mmm", "share_of_atoms": 0.3, "formation_energy_eV_per_atom": -0.374, "structure_is_from": "OQMD"}], "energy_above_that_mixture_meV_per_atom": 62}, "notes_on_the_results": {"notes": ["Another structure of this formula, one built by analogy with a form of TaMnRu₂, in space group Fm-3m, lies 16 meV per atom below the crystal. That structure has a formation energy of −0.349 eV per atom and 14.8 Å³ per atom, and is listed with 4 atoms in its primitive cell. On its own mesh of k-points, that structure's gap is zero in r²SCAN.", "No lower state came from starting with parallel or opposed spins."]}, "run_times": {"relaxation_and_ground_state": ["The learned potential PET-OMat, first guess at the structure, which DFT may not use (4 atoms): 7 s on 4 vCPUs (Intel Xeon).", "r²SCAN single point, 18 runs: from 4 s (4 atoms, 768 k-points, light settings) to 16 s (8 atoms, 400 k-points, spin-polarised, light settings) on 4 vCPUs (AMD EPYC), summing to 2.4 min.", "r²SCAN relaxation (4 atoms, 648 k-points, 5 steps): 9 s on 4 vCPUs (AMD EPYC).", "r²SCAN relaxation (4 atoms, 3,584 k-points, 5 steps): 9 s on 16 vCPUs (AMD EPYC).", "r²SCAN single point with band energies (4 atoms, 726 k-points, bands at 325 k-points): 8 s on 4 vCPUs (AMD EPYC).", "r²SCAN single point with density of states (4 atoms, 2,744 k-points): 12 s on 4 vCPUs (AMD EPYC).", "r²SCAN+SOC single point with density of states (4 atoms, 2,744 k-points): 16 s on 16 vCPUs (AMD EPYC).", "Together these used 19 vCPU-minutes."]}}